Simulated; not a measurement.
{"formula": "RbNb2PSe10", "space_group": "Pc", "property": "effective masses", "method": {"name": "r²SCAN+rVV10 without spin–orbit coupling or phonons, as the bare bands' conductivity masses, averaged over each edge's carriers at 300 K", "program": "The DFT code and BoltzTraP2 26.3.1"}, "notes": ["A carrier's mass is the harmonic mean over directions.", "The distance to the next band is the least at one k-point, among the states within 0.1 eV of the edge.", "Coordinates of k are in the reciprocal axes of the conventional cell.", "The remaining notes are on the crystal's structure and ground state.", "The gap in r²SCAN+rVV10 is typically 20 to 30% too narrow, by our tests."], "caution": "Some of these results are doubtful; see the notes after them.", "values": {"electron_mass_mₑ": 4.0, "electron_masses_by_direction_mₑ": {"at 2° from c": 1.9, "at 2° from the normal to the bc plane": 7.9, "along b": 11}, "electron_density_of_states_mass_mₑ": 8.1, "effective_density_of_conduction_states_at_300_K_per_cm3": 5.8e+20, "conduction_bottom_at": "near k = (0.25, 0.5, 0)", "distance_to_the_next_conduction_band_eV": 0.0, "hole_mass_mₑ": 2.5, "hole_masses_by_direction_mₑ": {"at 3° from a": 1.4, "at 3° from the normal to the ab plane": 2.4, "along b": 22}, "hole_density_of_states_mass_mₑ": 5.4, "effective_density_of_valence_states_at_300_K_per_cm3": 3.2e+20, "valence_top_at": "near k = (0.45, 0.1, −0.56)", "distance_to_the_next_valence_band_eV": 0.0}, "structure": {"cell": {"a": 7.362, "b": 7.817, "c": 13.591, "beta": 106.35}, "sites": [["Rb", "2a", 0, 0.0159, 0], ["Nb", "2a", 0.4416, 0.4367, 0.2689], ["Nb", "2a", 0.4509, 0.4426, 0.9757], ["P", "2a", 0.5949, 0.0901, 0.1479], ["Se", "2a", 0.1828, 0.3579, 0.3588], ["Se", "2a", 0.1836, 0.3598, 0.8105], ["Se", "2a", 0.1858, 0.4416, 0.0834], ["Se", "2a", 0.384, 0.0955, 0.236], ["Se", "2a", 0.399, 0.3299, 0.6164], ["Se", "2a", 0.4612, 0.0848, 0.9795], ["Se", "2a", 0.6983, 0.3418, 0.4427], ["Se", "2a", 0.7073, 0.3578, 0.164], ["Se", "2a", 0.7199, 0.3827, 0.8832], ["Se", "2a", 0.8049, 0.1053, 0.7009]], "relaxed_in": "r²SCAN+rVV10", "starting_structure": "a measured one from the Crystallography Open Database"}, "ground_state": {"method": "r²SCAN+rVV10", "program": "dft", "energy_above_hull_meV_per_atom": 2, "magnetic_order": "none"}, "notes_on_the_results": {"on_the_method": {"known_error": "We have no test on bands as narrow as its electrons', whose masses depend strongly on the functional, and whose real carriers often hop as small polarons, while in our tests the holes' masses of nine semiconductors were 13% off HSE06's."}}, "run_times": {"this_property": ["r²SCAN+rVV10 single point with band energies, 7 runs (28 atoms, 12 k-points): from 12 s (bands at 2 k-points) to 6.5 min (bands at 320 k-points) on 16 vCPUs (AMD EPYC), summing to 22 min.", "BoltzTraP2, band interpolation and Boltzmann transport (28 atoms, 6 bands, 499 irreducible k-points): 10 s on 4 vCPUs (AMD EPYC).", "Together these used 5.8 vCPU-hours."]}}